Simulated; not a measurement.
{"formula": "Cd0.125Zn0.875GeP2", "space_group": "I-42d", "property": "random alloy", "of": {"alloy": "Cd1-xZnxGeP2", "x": 0.875}, "method": {"name": "r²SCAN on a special quasirandom cell of 128 atoms, at 0 K and without the entropy of mixing; the gap is HSE06's without spin–orbit coupling, self-consistent on one k-point, plus what a dense mesh adds in the end members, and with degenerate band edges averaged", "program": "The DFT code, and icet 4.0 for the arrangement", "known_error": "In our tests on 14 alloys of tetrahedral semiconductors, the gap (with spin–orbit coupling, where that was calculated) was on average 0.2 eV narrower than the measured one (mostly at low temperature); and six alloys' interaction parameters lay on average 0.03 eV from those fitted to phase diagrams, usually above."}, "notes": ["In our tests two codes' mixing energies differed by up to 1.3 meV per atom, which here would be 0.05 eV in the interaction parameter.", "The cell holds only 4 Cd atoms, so it is a rough stand-in for a random alloy, above all for the bowing.", "The distances are means over each shared site's 4 nearest atoms.", "Our list of phases has no other structure of this formula, so none was compared.", "Coordinates of k are in the reciprocal axes of the conventional cell."], "values": {"band_gap_eV": 1.9, "band_gap_with_spin_orbit_eV": 1.89, "gap_type": "indirect", "valence_top_at": "Γ", "conduction_bottom_at": "near k = (0.14, 0, 1)", "least_direct_gap_eV": 2.12, "gaps_to_the_conduction_edge_at_other_points_eV": {"zone-boundary point k = (0.5, 0.5, 0)": 2.01}, "bowing_at_this_x_eV": 0.15, "end_members_gaps_in_this_structure_eV": {"CdGeP2": 1.67, "ZnGeP2": 1.89}, "mixing_energy_meV_per_atom": 5.1, "interaction_parameter_eV_per_shared_site": 0.188, "formation_energy_eV_per_atom": -0.27, "density_g_per_cm3": 4.23, "volume_Å3_per_atom": 20.21, "volume_above_vegards_law_percent": 0.0, "mean_nearest_neighbour_distances_Å": {"Cd–P": 2.51, "Zn–P": 2.37}}, "structure": {"cell": {"a": 5.483, "c": 10.757}, "sites": [[{"Cd": 0.125, "Zn": 0.875}, "4a", 0, 0, 0], ["Ge", "4b", 0, 0, 0.5], ["P", "8d", 0.258, 0.25, 0.125]], "relaxed_in": "r²SCAN", "starting_structure": "one between the relaxed CdGeP2 and ZnGeP2, both begun in the structure of CdGeP2, which is a measured one from the Crystallography Open Database"}, "ground_state": {"method": "r²SCAN", "program": "dft", "energy_above_hull_meV_per_atom": 5}, "notes_on_the_results": {"notes": ["The bowing is of the gap from Γ to near k = (0.14, 0, 1), which is 2.10 eV in CdGeP2 and 1.89 in ZnGeP2.", "The structure is the supercell's average, in CdGeP2's symmetry, and the atoms lie up to 0.15 Å from its sites. A learned potential took the relaxation's first steps, and DFT finished it.", "The formation energy is relative to hcp Cd, hcp Zn, diamond Ge and black P (measured enthalpies start from red P or else from white P, which lies higher)."]}, "run_times": {"this_property": ["r²SCAN single point, 7 runs (8 atoms): from 6 s (75 k-points, spin-polarised) to 13 s (128 k-points) on 4 vCPUs (AMD EPYC), summing to 62 s.", "r²SCAN relaxation, 3 runs (8 atoms): from 6 s (75 k-points, 4 steps) to 7 s (36 k-points, 5 steps) on 4 vCPUs (AMD EPYC), summing to 20 s.", "r²SCAN relaxation (128 atoms, 2×2×2 k-mesh, 4 steps): 1.9 min on 16 vCPUs (AMD EPYC).", "r²SCAN single point with band energies, 6 runs (8 atoms): from 4 s (75 k-points, bands at 3 k-points) to 12 s (75 k-points, bands at 62 k-points) on 4 vCPUs (AMD EPYC), summing to 45 s.", "r²SCAN single point with band energies (128 atoms, 1 k-point, bands at 6 k-points): 69 s on 16 vCPUs (AMD EPYC).", "The learned potential PET-MAD, first guess at the structure, which DFT may not use (8 atoms): 14 s on 4 vCPUs (AMD EPYC).", "The learned potential PET-MAD, relaxations of the shaken end members, with the choice of their supercell (128 atoms): 78 s on 4 vCPUs (AMD EPYC).", "HSE06 single point with band energies, 4 runs (8 atoms, bands at 4 k-points): from 18 s (16 k-points) to 31 s (5×5×5 k-mesh) on 16 vCPUs (AMD EPYC), summing to 95 s.", "icet and the learned potential PET-MAD, search for a special quasirandom structure, and its relaxation to start DFT from (128 atoms): 72 s on 4 vCPUs (AMD EPYC).", "r²SCAN+SOC single point with band energies, 2 runs (8 atoms, 16 k-points, bands at 4 k-points): 14 to 18 s each on 4 vCPUs (AMD EPYC).", "HSE06 single point with unfolded bands (128 atoms, 1 k-point, bands at 3 k-points): 32 min on 32 vCPUs (AMD EPYC).", "Together these used 18 vCPU-hours.", "Its runs, timed or not, include those on its pure end members."]}}